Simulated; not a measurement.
{"property": "binding of a point defect to a dislocation", "host": "GaP", "host_structure": "zinc-blende", "dislocation": "Lomer edge dislocation", "burgers_vector": "1/2⟨110⟩, 3.86 Å long", "line": "⟨110⟩", "glide_plane": "{001}", "core": "Ga core", "form": "5/7 ring (rings as seen along the line)", "defect": "Sb in place of P", "series": ["Substitutes for P, and its vacancy, at the Lomer edge dislocation (Ga core) in GaP, by defect", "Sb in place of P at the dislocations of GaP, by dislocation"], "definition": "The defect's energy in the perfect crystal less that at its best place found at the core, each over the same cell without it, so that a positive value means attraction. The defect is defined by the atoms added and removed, and may take any shape. The main value has the Fermi level at the middle of each method's own gap, and on each side the charge that HSE06 makes stable there, among those found. The cores' own bands keep their filling.", "cell": "A periodic cell of 560 atoms, 15.4 Å long along the line, has two straight dislocations of opposite sign. Each lies 19 Å from the nearest other, and the cell was strained to cancel its mean stress, except along the line. The two cores are chemically unlike, and can carry opposite charges, which shifts each one's electrostatic potential. One dislocation takes the defect.", "method": "Plane-wave PAW DFT in our DFT code, at 0 K, with no vibrations or spin–orbit coupling. Every run has a cutoff of 330 eV (the middle of its fade, and below the program's default for many elements) and Gaussian smearing of 0.01 eV. r²SCAN relaxed the structures, at its own lattice. The values in HSE06 and a dielectric-dependent r²SCAN hybrid (10.7% exact exchange, which is 1/ε∞ in r²SCAN) are single points on those. Each supercell's energy follows our DFT code's search for lower electronic states, magnetic ones included. The reference is a perfect supercell of 576 atoms with the same length along the line. Forces are under 0.02 eV/Å, at the k-point (¼, ¼, ¼). Charged cells have Kumagai and Oba's correction, with r²SCAN's static permittivity (a mean of 11.4), and the two cells are aligned by the potential at the atoms farthest from the cores. A charge counts only where our own test finds its carriers bound to the defect, and not spread through the cell or along a core. A carrier that only a hybrid's own relaxation would trap is missed.", "search": "At the core the learned potential PET-MAD made 54 relaxations, from unlike sites and from random leaps. At each charge of the main search another learned potential relaxed 31 starts. DFT relaxed 12 structures: the lowest of those and some sites picked for their strain or bonding, and at other charges its own lowest and some with a bond opened. The perfect crystal was searched likewise, with 3 in DFT.", "known_errors": "This kind of calculation missed its small check against measurements. In Si, r²SCAN binds neutral O 44% and neutral B 90% more strongly than measured, and neutral Au 53% more weakly, though measurements average over sites. A weaker check of sites, mostly against images of nitride alloys, passed with 9 of 10: in eight cases in GaN, AlN and diamond (four from one experiment) r²SCAN puts the solute on the observed side of the core, as its size alone would, and in GaN it picks the dislocation that gathers more Al, but not the one that gathers more Mg. Binding energies in other hosts, and the charge levels, are unchecked. In 15 repeats, a cell with 1.8 times the atoms changed r²SCAN's binding by 0.025 eV (3%) on average, and by up to 0.08 eV (20%) for a charged dopant in GaAs. In 5, a longer line changed it by 0.016 eV (1%) on average. In 29 random cases, two searches from different seeds, one twice as wide and neither with exchanges of atoms, gave main values within 0.05 eV in 25. For a vacancy and an interstitial in SiC they differed by 0.6 and 0.7 eV (19 and 66%). In 6 cases the energy at some charge differed by over 0.1 eV, so the other charges and the levels are less sure. On 67 bindings in 14 semiconductors, r²SCAN in VASP differed by 0.024 eV (2%) on average, and at most by 0.18 eV (43%), for Cu in InP. That leaves out five in which VASP ended in another spin state, and those in which it gave no value. In 58 tests of r²SCAN, PBEsol and RPBE on small cells, these settings gave forces within 0.5% of those at 600 eV with the default cores.", "doubts": ["Some of these results are doubtful; see the notes after them."], "charge": {"at_the_core": 0, "in_the_perfect_crystal": 0}, "binding_energy_eV": {"r²SCAN": 1.26, "HSE06": 1.25, "dielectric-dependent r²SCAN hybrid": 1.28}, "agreement": "All find attraction. They span 0.03 eV, or 2% of their mean size.", "by_charge": {"+2": {"r²SCAN at the core": "4 Ga at 2.64–2.76 Å, 0.0 μB, but not stable while the clean core is neutral, so the core itself may hold these carriers", "r²SCAN in the perfect crystal": "leaves holes in a band"}, "+1": {"r²SCAN at the core": "4 Ga at 2.64–2.76 Å, 1.0 μB, but not stable while the clean core is neutral, so the core itself may hold these carriers", "r²SCAN in the perfect crystal": "not calculated"}, "0": {"r²SCAN at the core": "4 Ga at 2.64–2.77 Å, 0.0 μB", "r²SCAN in the perfect crystal": "4 Ga at 2.55–2.56 Å, 0.0 μB", "binding_eV": {"r²SCAN": 1.26, "HSE06": 1.25}}, "−2": {"r²SCAN at the core": "leaves electrons in a band", "r²SCAN in the perfect crystal": "leaves electrons in a band"}}, "charge_levels": {"about": "Transitions between the charges that count, in eV above the perfect crystal's valence edge, so with no shallow, hydrogen-like ones. HSE06 has only the charges that r²SCAN makes stable, or nearly so, in or near its gap, at the core or in the crystal. The core's are given only within the window in which the clean core stays neutral, as judged by the clean array's bands and by opening a bond to trap two carriers.", "r²SCAN": {"crystal's_gap": 1.85, "in_the_perfect_crystal": "none found", "window": [0.34, 1.14], "at_the_core": "none found", "binding_eV_with_the_Fermi_level_at_the_window's_ends": [1.26, 1.26]}, "HSE06": {"crystal's_gap": 2.23, "in_the_perfect_crystal": "none found", "window": [0.5, 1.59], "at_the_core": "none found", "binding_eV_with_the_Fermi_level_at_the_window's_ends": [1.25, 1.25]}}, "by_place": {"about": "r²SCAN's binding at each unlike place that it relaxed, with the charge 0 there and in the perfect crystal. ", "columns": ["x from the core's middle (Å)", "y", "the clean site's volume (% over the crystal's)", "nearest atoms", "binding (eV)"], "rows": [[0.0, 2.3, 24.3, "4 Ga at 2.64–2.77 Å", 1.26], [-4.2, 2.8, 4.7, "4 Ga at 2.58–2.67 Å", 0.44], [2.8, 0.0, 2.2, "4 Ga at 2.52–2.66 Å", 0.23], [9.5, -8.1, -0.1, "4 Ga at 2.54–2.57 Å", -0.01, "between the dislocations"], [0.0, -5.7, -7.2, "4 Ga at 2.49–2.51 Å", -0.66]]}, "structures_in_r²SCAN": {"about": "Of the main states. Atoms are given in Å from the guest, with z along the line, and at the core y normal to {001}. The crystal's nearest neighbours are 2.36 Å apart. A Löwdin charge depends on its basis, and suits only a comparison of the two places.", "clean_core": {"period_ang": 3.86, "in_7.71_ang_of_line": {"rings_of_3_4_5_or_7_atoms": {"5": 4, "7": 4}, "atoms_without_their_four_usual_neighbours": {"Ga bonded to 1 Ga and 3 P": 4}}, "shortest_and_longest_bonds_ang": {"Ga–P": [2.27, 2.62], "Ga–Ga": [2.42, 2.42]}, "least_and_greatest_bond_angle_deg": [99, 133]}, "at_the_core": {"ang_from_the_core's_middle": 2.3, "side": "away from the extra half-plane (stretched)", "clean_site's_Voronoi_volume_percent_over_the_crystal's": 24.3, "clean_site's_neighbours": {"Ga": 4}, "electron's_potential_energy_at_the_clean_site_over_the_far_atoms'_eV": -0.1, "nearest_atoms": "4 Ga at 2.64–2.77 Å", "ang_off_its_site": 0.11, "host_atoms_that_moved_over_0.3_bonds": 0, "Lowdin_charge_e": 0.18, "moment_added_to_the_cell_muB": 0.0, "atoms": ["Sb 0.00 0.00 0.00", "Ga 0.00 1.66 -2.05", "Ga 0.00 1.66 2.05", "Ga -2.53 -1.14 0.00", "Ga 2.53 -1.14 0.00", "P 0.00 0.12 3.90", "P 0.00 0.12 -3.90", "P -1.98 3.12 -1.95", "P -1.98 3.12 1.95", "P 1.98 3.12 -1.95", "P 1.98 3.12 1.95", "P 2.84 -2.40 1.96", "P 2.84 -2.40 -1.96", "P -2.84 -2.40 -1.96", "P -2.84 -2.40 1.96"]}, "in_the_perfect_crystal": {"nearest_atoms": "4 Ga at 2.55–2.56 Å", "ang_off_its_site": 0.0, "host_atoms_that_moved_over_0.3_bonds": 0, "Lowdin_charge_e": 0.22, "moment_added_to_the_cell_muB": 0.0, "relaxation_volume_from_the_cell's_pressure_ang3": 14.6, "atoms": ["Sb 0.00 0.00 0.00", "Ga -1.21 0.85 2.08", "Ga -1.21 0.85 -2.08", "Ga 0.00 -2.56 0.00", "Ga 2.41 0.85 0.00", "P 0.00 0.00 3.90", "P 0.00 0.00 -3.90", "P 3.39 0.00 1.95", "P 1.13 -3.20 1.95", "P 3.39 0.00 -1.95", "P 1.13 -3.20 -1.95", "P 2.26 3.19 0.00", "P -2.26 -3.20 0.00", "P -1.13 3.20 1.96", "P -1.13 3.20 -1.96", "P -3.39 0.00 1.96", "P -3.39 0.00 -1.96"]}}, "notes_on_the_results": {"doubts": ["So whatever happens over about 5 Å from a core may owe more to the cell than to a lone dislocation."]}, "run_times": ["r²SCAN relaxation of the host alone in the dipole's cell, with a search for lower electronic states, in our DFT code (560 atoms): 37 s on one H200.", "a search of a defect's sites and shapes, with the learned potential PET-MAD, 2 runs (560 to 576 atoms): 126 to 164 s each on 16 vCPUs (Intel Xeon).", "r²SCAN relaxation of the defect in the dipole's cell, with a search for lower electronic states, in our DFT code, 12 runs (560 atoms): 40 to 83 s each on one H100.", "relaxations with a learned potential, and not DFT, 7 runs (560 to 576 atoms): 4 to 10 s each on one shared H100.", "r²SCAN relaxation of the host after the guest has left, in the dipole's cell, with a search for lower electronic states, in our DFT code (560 atoms): 57 s on one H100.", "HSE06 single point of the defect in the dipole's cell, with a search for lower electronic states, in our DFT code, 3 runs (560 atoms): 81 to 97 s each on one H100.", "HSE06 single point of the host alone in the dipole's cell, with a search for lower electronic states, in our DFT code (560 atoms): 84 s on one H200.", "r²SCAN relaxation of carriers that the clean core traps, in the dipole's cell, with a search for lower electronic states, in our DFT code (560 atoms): 41 s on one H200.", "HSE06 single point of carriers that the clean core traps, in the dipole's cell, with a search for lower electronic states, in our DFT code (560 atoms): 81 s on one H100.", "r²SCAN relaxation of carriers that the clean core traps, in the dipole's cell, with a search for lower electronic states, in our DFT code (560 atoms): 63 s on one H100.", "dielectric-dependent r²SCAN hybrid single point of the defect in the dipole's cell, with a search for lower electronic states, in our DFT code (560 atoms): 110 s on one H100.", "dielectric-dependent r²SCAN hybrid single point of the host alone in the dipole's cell, with a search for lower electronic states, in our DFT code (560 atoms): 104 s on one H200.", "r²SCAN relaxation of the host alone in the perfect supercell, with a search for lower electronic states, in our DFT code (576 atoms): 35 s on one H200.", "r²SCAN relaxation of the defect in the perfect supercell, with a search for lower electronic states, in our DFT code, 3 runs (576 atoms): 42 to 52 s each on one H100.", "HSE06 single point of the defect in the perfect supercell, with a search for lower electronic states, in our DFT code (576 atoms): 90 s on one H100.", "HSE06 single point of the host alone in the perfect supercell, with a search for lower electronic states, in our DFT code (576 atoms): 79 s on one H200.", "dielectric-dependent r²SCAN hybrid single point of the defect in the perfect supercell, with a search for lower electronic states, in our DFT code (576 atoms): 122 s on one H100.", "dielectric-dependent r²SCAN hybrid single point of the host alone in the perfect supercell, with a search for lower electronic states, in our DFT code (576 atoms): 112 s on one H200."]}